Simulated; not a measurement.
{"title": "Dissociative adsorption, on bare W(110): Si₂H₆ dissociates at its bond to SiH₃", "sort": "dissociative adsorption", "process": "Steps of this sort occur in chemical vapour and atomic layer deposition. These molecules and this surface are one of many combinations that were calculated for comparison, and need not be a working process.", "equation": "Si₂H₆ → SiH₃* + SiH₃*", "notation": "A star marks what is bound to the surface. SiH₃ is silyl.", "surface": "bare W(110)", "molecules": ["Si₂H₆, disilane"], "series": [{"series": "on several surfaces: Si₂H₆ dissociates at its bond to SiH₃", "what_changes": "the surface", "here": "bare W(110)"}, {"series": "on bare W(110): SiH₃L dissociates at its bond to L", "what_changes": "the ligand L", "here": "SiH₃"}], "method": {"slab": "The slab was cut from the bulk crystal, with 4 atomic layers. The lowest 2 are held at the bulk's places. The cell has r²SCAN+rVV10's own lattice constants. For this record DFT relaxed all but the 32 held atoms of the slab's 64 (W₆₄), in a periodic cell of 10.95 by 10.95 Å at 109° (1.13 nm²) that is 25 Å high.", "dft": "Plane-wave PAW DFT in our DFT code, with a cutoff of 510 eV (around which the plane waves fade out), a 3×3 mesh of k-points centred on Γ, Gaussian smearing of 0.2 eV and a dipole correction. Each gas is one molecule in a box, at the same cutoff. Structures were converged on r²SCAN+rVV10's own forces, to 0.03 eV/Å unless a doubt says otherwise, by our optimiser, in which a learned potential only chooses the next point. Each energy is then a single point with a search for lower electronic states, magnetic ones included. The values in rev-vdW-DF2 and RPBE are such single points on r²SCAN+rVV10's structures, and not those methods' own minima or saddles. RPBE has no dispersion term, so can put a state that dispersion binds, as it does a large adsorbed molecule, far too high.", "search": "Paths were searched with the potential PET-MAD (PET-MAD-S 1.6, learned from r²SCAN without spin), with D3(BJ) added. From 4 choices of reacting atoms it relaxed 160 poses with the bonds half made, tried to climb from 17 of them to saddles, and drove the bonds from 20 other starts, and found 10 paths, repeats included. The choices were of these sorts: over one W atom; with the molecule's Si brought to a W atom bonded to ten W, and its Si to a W atom bonded to ten W; with only the ligand brought to a W atom bonded to ten W. A second learned potential made 126 further searches for saddles and relaxed 200 poses of the adsorbed gas. One of the lowest paths was then tried in DFT. A lower path, or another reaction altogether, may exist. Any barrier between the gas and the path's start wasn't searched for in DFT.", "zero_point_terms": "They are harmonic, from the vibrations of 9 atoms at and around the reacting bonds, with all the others held. Each is for r²SCAN+rVV10's own states, and needn't suit a method whose value is between others.", "warnings": "The optimiser's points go through the program's interface for dynamics, which can warn of a trajectory's energy whenever the search jumps to an unrelated structure. A real change of electronic state at a given structure shows against its single point, and is then listed as a doubt."}, "known_errors": ["This sort of step missed our check against measurements. Against 10 barriers from the gas to the dissociation of H₂, CH₄ and NH₃ on elemental metals, derived from experiments, r²SCAN+rVV10 was off by 0.34 eV on average (55% of their mean size), and too low in 9. Of 24 differences over 0.3 eV between those cases, r²SCAN+rVV10 had the right sign in 24, and was off by 0.26 eV (35%) on average. Most of the references are for a rigid face, where ours relaxes. That of H₂ on Ru is on the way in from the gas, where ours is a later saddle. No precursor was checked.", "In 97 random steps of this kind, searched with one potential, a second search with twice the tries found a path more than 0.1 eV lower, or one with no barrier, in 16, where barriers averaged 0.9 eV. Three slower ones hadn't ended, and neither search can find a mechanism that wasn't among its routes.", "On our structures, mostly of non-metals, VASP's single points repeated 133 of r²SCAN+rVV10's barriers to 0.008 eV on average (1% of their mean size), and 159 reaction energies to 0.012 eV (1%). A finer k-mesh moved such values by under 0.01 eV on average (under 1%), and by 0.17 eV at most.", "Energies are electronic ones, extrapolated to no smearing, with no zero-point, thermal or entropy terms and no spin–orbit coupling. They hold for this slab and coverage, and the slab's size wasn't varied for this case."], "reacting_bonds": {"site_and_mechanism": "over one W atom", "bonds_to_break": ["Si65–Si69"], "pairs_that_the_search_drew_together": ["Si65–W52", "Si69–W52"]}, "outcome": "No barrier was found along this path. DFT followed it downhill to the reacted state. It starts 0.38 eV below the reactants apart, with the gas's nearest atom 3.2 Å from one of the surface's.", "values": [{"quantity": "barrier from the path's start to its end", "definition": "No saddle was found, in r²SCAN+rVV10. The other methods didn't test that.", "eV": {"r²SCAN+rVV10": 0.0}}, {"quantity": "reaction energy", "definition": "The energy of the path's end less that of the reactants apart. It's negative where the step releases energy. The product is the minimum in which this path ends, and may not be the lowest.", "eV": {"r²SCAN+rVV10": -5.68, "rev-vdW-DF2": -4.88, "RPBE": -3.9}, "agreement": "The slab's 2 methods with dispersion agree on the sign, and span 0.80 eV, or 14% of r²SCAN+rVV10's value. RPBE, without dispersion, has the same sign as r²SCAN+rVV10.", "zero_point_term_to_add_eV": {"r²SCAN+rVV10": -0.07}}], "notes": ["A separate search over sites and conformers found no product of this equation alone that lies more than 0.05 eV below this path's.", "DFT's first path had no barrier, and ended on the surface, before anything left, at -5.68 eV from the reactants apart in r²SCAN+rVV10. It then tried the proposed paths whose products the potential put lower. That gave no path, so this record gives the first."], "states": {"about": "All of these are r²SCAN+rVV10's, unless a key names another method. An atom's number is its place in the cell, and a bonded neighbour is any atom within about 1.3 times the sum of the covalent radii, which at a saddle can be a mere contact. Energies count from the surface before the step, with any arriving gas far away. Stiff vibrations are the harmonic ones above 1300 cm⁻¹, of the atoms around the reacting bonds alone. Bader's charges are left out where their basins were doubtful, and on a slab with covalent bonds between like atoms, where their signs can mislead. Löwdin's are on another scale, and are too positive by the electrons that their orbitals miss, as their mean shows. Where a molecule has no bound empty level, its LUMO is a state of its box. A d band's centre is taken from 10 eV below the Fermi level to 5 eV above. The dipole is the whole cell's, and is positive where its positive end is on top.", "in_order": [{"state": "the surface before the step", "is": "a minimum", "bonded_neighbours_Å": {"W52": "10 W at 2.68 to 3.16"}, "bader_charges_e": {"W52": -0.06}, "loewdin_charges_e": {"W52": 0.12, "mean of all atoms": 0.14}, "work_function_eV": 4.99, "d_band_centres_from_the_fermi_level_eV": {"W52": -0.2}, "dipole_e_Å": 0.06}, {"state": "the arriving gas", "is": "a molecule of Si₂H₆", "lengths_Å": {"Si65–Si69": 2.33}, "stiff_vibrations_per_cm": [2207, 2215, 2216, 2216, 2226, 2226], "bonded_neighbours_Å": {"Si65": "H66 1.48, H67 1.48, H68 1.48, Si69 2.33", "Si69": "H72 1.48, H70 1.48, H71 1.48, Si65 2.33"}, "loewdin_charges_e": {"Si65": 0.4, "Si69": 0.4, "mean of all atoms": 0.05}, "homo_lumo_gap_eV": {"r²SCAN+rVV10": 7.19}}, {"state": "the path's start", "is": "no minimum, but the point from which DFT's free relaxation began, as the potential's search placed it", "energy_eV": -0.38, "lengths_Å": {"Si65–Si69": 2.35, "Si65–W52": 4.21, "Si69–W52": 4.21}}, {"state": "the path's end", "is": "a minimum", "energy_eV": -5.68, "lengths_Å": {"Si65–Si69": 3.55, "Si65–W52": 2.55, "Si69–W52": 2.54}, "stiff_vibrations_per_cm": [1647, 1649, 1650, 1651, 2214, 2219], "bonded_neighbours_Å": {"W52": "Si69 2.54, Si65 2.55, 10 W at 2.76 to 3.19", "Si65": "H68 1.48, H67 1.76, H66 1.76, W64 2.51, W49 2.51, W52 2.55", "Si69": "H70 1.48, H71 1.76, H72 1.76, W56 2.51, W51 2.51, W52 2.54"}, "bader_charges_e": {"W52": 0.21, "Si65": 1.16, "Si69": 1.16, "sum over the atoms from the gas": -1.21}, "loewdin_charges_e": {"W52": 0.19, "Si65": 0.15, "Si69": 0.15, "mean of all atoms": 0.13}, "work_function_eV": 4.58, "dipole_e_Å": 0.31, "other_bonds_since_the_reactants": "W49–Si65, W49–H66, W51–Si69, W51–H72, W56–Si69, W56–H71, W64–Si65 and W64–H67 formed"}]}, "structures": {"about": "Positions in Å of the reacting groups and the atoms that hold them, with the vacuum along +z. The slab is periodic in its plane, so two bonded atoms may be printed a cell apart. The minima and saddles are r²SCAN+rVV10's.", "the path's start": "W49 3.65 5.16 12.64; W51 5.47 0.00 12.64; W52 4.56 2.58 12.63; W56 7.30 2.58 12.65; W64 1.83 2.58 12.65; Si65 3.53 3.16 16.66; H66 3.70 4.57 16.23; H67 2.53 2.51 15.77; H68 2.99 3.15 18.05; Si69 5.58 2.02 16.67; H70 6.11 2.03 18.06; H71 6.59 2.66 15.78; H72 5.41 0.60 16.25", "the path's end": "W49 3.66 5.19 12.71; W51 5.47 -0.02 12.71; W52 4.56 2.58 12.76; W56 7.32 2.60 12.71; W64 1.80 2.57 12.71; Si65 3.11 3.61 14.58; H66 3.49 5.32 14.51; H67 1.62 2.68 14.51; H68 3.05 3.65 16.06; Si69 6.01 1.56 14.58; H70 6.07 1.51 16.06; H71 7.51 2.48 14.51; H72 5.64 -0.16 14.51"}, "run_times": ["search for the step's paths with the learned potential PET-MAD and D3(BJ) (72 atoms): 1,506 s on 16 vCPUs (AMD EPYC).", "first guesses at the step's saddles with the learned potential PET-MAD and D3(BJ) (72 atoms): 188 s on 16 vCPUs (AMD EPYC).", "searches for saddles and their ends with a learned potential, and not DFT, 3 runs (72 atoms): 14 to 130 s each on one shared H100.", "turning groups about their bonds, with no energies: 3 s on 4 vCPUs (AMD EPYC).", "relaxations with a learned potential, and not DFT, 2 runs (72 atoms): 47 s each on one shared H100.", "checks of the proposed structures with the learned potential PET-MAD and D3(BJ) (72 atoms): 89 s on 8 vCPUs (AMD EPYC).", "r²SCAN+rVV10 relaxation in our DFT code, with the learned potential PET-MAD choosing the steps, 5 runs (64 to 72 atoms): 88 to 652 s each on 16 vCPUs (AMD EPYC, Intel Xeon).", "r²SCAN+rVV10 single point in our DFT code, with a search for lower electronic states, 7 runs (64 to 72 atoms): 406 to 1,440 s each on 16 vCPUs (AMD EPYC, Intel Xeon).", "r²SCAN+rVV10 relaxation of a molecule in our DFT code, with the learned potential PET-MAD choosing the steps (8 atoms): 28 s on 8 vCPUs (AMD EPYC).", "r²SCAN+rVV10 single point of a molecule in our DFT code, with a search for lower electronic states (8 atoms): 34 s on 8 vCPUs (AMD EPYC).", "r²SCAN+rVV10 search for saddles and their ends in our DFT code, with the learned potential PET-MAD choosing the steps, 2 runs (72 atoms): 1,224 to 5,944 s each on 16 vCPUs (AMD EPYC, Intel Xeon).", "search for the lowest product with the learned potential PET-MAD and D3(BJ) (72 atoms): 157 s on 16 vCPUs (Intel Xeon).", "rev-vdW-DF2 single point of a molecule in our DFT code, with a search for lower electronic states (8 atoms): 33 s on 8 vCPUs (Intel Xeon).", "RPBE single point of a molecule in our DFT code, with a search for lower electronic states (8 atoms): 13 s on 8 vCPUs (AMD EPYC).", "rev-vdW-DF2 single point in our DFT code, with a search for lower electronic states, 3 runs (64 to 72 atoms): 357 to 897 s each on 16 vCPUs (AMD EPYC, Intel Xeon).", "RPBE single point in our DFT code, with a search for lower electronic states, 3 runs (64 to 72 atoms): 256 to 355 s each on 16 vCPUs (AMD EPYC).", "r²SCAN+rVV10 force constants by finite differences in our DFT code, 3 runs (64 to 72 atoms): 196 to 2,035 s each on 16 vCPUs (AMD EPYC).", "r²SCAN+rVV10 force constants by finite differences in our DFT code (8 atoms): 283 s on 8 vCPUs (Intel Xeon)."]}